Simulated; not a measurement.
{"formula": "CdCr2O4", "space_group": "Fd-3m", "property": "relaxed structure and ground state", "method": {"name": "BEEF-vdW", "program": "VASP 6.6.1", "in_general": "The crystal is relaxed with density functional theory in VASP, a plane-wave PAW code, using BEEF-vdW, a nonlocal van der Waals functional that was trained on molecules, solids and surfaces, with spin. DFT starts from a learned potential's guess (PET-MAD or PET-OMat) where that lies near the starting structure, and from the starting structure too where the guess goes far. A few collinear magnetic orders are tried wherever a moment survives, and the relaxation keeps the starting symmetry unless such an order lowers it. All this is at 0 K, for perfectly ordered crystals, without zero-point energy, spin–orbit coupling or a Hubbard U. VASP gives the energies, forces and stresses, and our own optimiser moves the atoms and the cell, with the stress corrected for the finite cutoff."}, "structure": {"origin_choice": 2, "cell": {"a": 8.728}, "sites": [["Cd", "8a", 0.125, 0.125, 0.125], ["Cr", "16d", 0.5, 0.5, 0.5], ["O", "32e", 0.2689, 0.2689, 0.2689]], "relaxed_in": "BEEF-vdW", "starting_structure": "a measured one from the Crystallography Open Database", "before_relaxation": {"space_group": "Fd-3m", "origin_choice": 2, "cell": {"a": 8.596}, "sites": [["Cd", "8a", 0.125, 0.125, 0.125], ["Cr", "16d", 0.5, 0.5, 0.5], ["O", "32e", 0.2646, 0.2646, 0.2646]]}}, "values": {"volume_Å3_per_atom": 11.87, "density_g_per_cm3": 5.6, "formation_energy_eV_per_atom": -1.791, "band_gap_eV": 1.57, "least_direct_gap_eV": 1.66, "magnetic_order": "antiferromagnetic", "net_spin_moment_μB_per_formula_unit": 0.0, "largest_atomic_spin_moment_μB": 2.45}, "measured": ["Measured at an unlisted temperature: a = 8.596 Å (Raccah et al., Journal of Applied Physics, 1966; COD 9012052). The relaxed volume is 4.7% larger. In the measured cell, the relaxed fractional coordinates put every atom within 0.07 Å of its measured place. One Cd atom's 4 nearest O in the measured crystal lie at a mean of 2.08 Å, and in the relaxed one the same atoms lie at a mean of 2.18 Å. Either the calculation or the measurement may be at fault, since published coordinates are often much less sure than the cell."], "notes_on_the_results": {"notes": ["Relaxed CdCr₂O₄: space group Fd-3m, 14 atoms in the primitive cell, 11.87 Å³ per atom, 5.60 g/cm³", "Neighbours: Cd has 4 O at 2.17 Å [CdO₄ tetrahedron]. Cr has 6 O at 2.03 Å [CrO₆ octahedron, angles 80 to 100°]. O has 3 Cr at 2.03 Å and 1 Cd at 2.17 Å. The shortest Cr–Cr distance is 3.09 Å, Cd–Cr 3.62 Å and Cd–Cd 3.78 Å.", "Formation energy: −1.791 eV per atom, from hcp Cd (space group P6_3/mmc), antiferromagnetic bcc Cr (space group Im-3m) and O₂ molecules.", "Magnetism: antiferromagnetic, with no net moment. Spins are opposed in 2/3 of the Cr–Cr pairs at 3.09 Å. The spins form (210) layers 1.0 Å apart, two up and two down. The moments within atomic spheres, whose radii are about 0.4 of each atom's shortest bond and so grow with it, are Cr ±2.45 μB.", "This is the lowest state found from six collinear starts. On the structure relaxed from parallel spins, rougher runs with fewer k-points give the states these energies in meV per Cr, by the share of Cr–Cr pairs that are opposed: this order (2/3 at 3.09 Å and 1/3 at 5.35 Å), −3.7; 1/3 at 3.09 Å and 2/3 at 5.35 Å, −2.6; half at 3.09 Å and half at 5.35 Å, −0.1; parallel, 0. With each relaxed and with the full k-points, this state lies 5.3 meV per Cr below parallel spins. The list leaves out further states, from +0.1 up.", "This order strains the crystal by up to 0.3%, which is averaged out in the structure above.", "Band gap (BEEF-vdW): 1.57 eV, indirect. The least direct gap is 1.66 eV. That is in the zone of the magnetic cell, which is twice as large as the crystal's primitive cell and folds its bands."]}, "run_times": {"this_calculation": ["VASP, BEEF-vdW single point, 8 runs (14 atoms): from 32 s (3×3×3 k-mesh, light settings) to 2.2 min (128 k-points, spin-polarised) on 16 vCPUs, summing to 9.1 min.", "VASP, BEEF-vdW single point, 3 runs (28 atoms, spin-polarised): from 2.1 min (16 k-points, light settings) to 7.1 min (64 k-points) on 32 vCPUs, summing to 12 min.", "The learned potential PET-OMat, finite-difference Hessian to precondition DFT's relaxation, 3 runs: from 9 s to 9 s (both of those: 14 atoms) on 4 vCPUs (Intel Xeon), summing to 27 s.", "VASP, BEEF-vdW relaxation, 2 runs (14 atoms, 3×3×3 k-mesh, spin-polarised, 3 steps): 3.2 to 3.3 min each on 16 vCPUs (AMD EPYC).", "VASP, BEEF-vdW relaxation (28 atoms, 3×3×3 k-mesh, spin-polarised, 3 steps): 5.6 min on 32 vCPUs (Intel Xeon).", "VASP, BEEF-vdW single point with band energies (28 atoms, 64 k-points, bands at 55 k-points, spin-polarised): 18 min on 32 vCPUs (Intel Xeon).", "Together these used 23 vCPU-hours."]}}